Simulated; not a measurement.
{"formula": "ZrCuGe2", "space_group": "P4/nmm", "property": "dilute substitutional solute", "of": {"solute": "P"}, "method": {"name": "r²SCAN supercell, relaxed in a fixed cell and corrected for its strain", "program": "dft", "known_error": "In pure non-magnetic metals, plain r²SCAN missed 22 measured heats of solution by 0.13 eV on average and up to 0.5, 32 changes of volume by 0.6 Å³ and up to 3.8, with transition metals' the worst, and 18 bindings with a vacancy by 0.07 eV and up to 0.2, and all three heats at saturation were 0.3 to 0.7 eV too high; no compound was checked."}, "notes": ["One atom of P took the place of one of Ge or Cu or Zr in a supercell of 64 atoms that repeats every 10.7 Å, and the atoms were relaxed in the fixed cell. Each of four unlike sites was calculated.", "An element's sites are numbered in the order in which the structure lists them."], "caution": "Some of these results are doubtful; see the notes after them.", "structure": {"origin_choice": 2, "cell": {"a": 3.788, "c": 9.2}, "sites": [["Zr", "2c", 0.25, 0.25, 0.2624], ["Cu", "2a", 0.75, 0.25, 0], ["Ge", "2b", 0.75, 0.25, 0.5], ["Ge", "2c", 0.25, 0.25, 0.8293]], "relaxed_in": "r²SCAN", "starting_structure": "a calculated one from the Materials Project"}, "values": {"replaces": "Ge", "site": ["Ge", "2c", 0.25, 0.25, 0.8293], "heat_of_solution_from_its_element_eV": -1.18, "chemical_potential_of_the_replaced_atom_for_that_heat_from_its_element_eV": -0.12, "heat_of_solution_at_saturation_eV": 0.02, "change_of_volume_Å3_per_solute_atom": -3.6}, "ground_state": {"method": "r²SCAN", "program": "dft", "energy_above_hull_meV_per_atom": 0, "magnetic_order": "none"}, "notes_on_the_results": {"notes": ["Its heat of solution on Ge2 is −1.18 eV, counted from black P (space group Cmce; measured enthalpies usually start from red P or else from white P, which lies higher), so dissolving it gives off heat. That is for the growth of the host that favours the solute most, with a chemical potential, counted from the element at 0 K, of −0.12 eV for Ge, in equilibrium with solid ZrCuGe from the Materials Project. The heat would be −0.69 eV on Ge1, 0.63 eV on Cu and 2.46 eV on Zr, in the growth that favours each. So those differences needn't be site preferences. The P prefers the site of Ge2 to that of Cu by 1.94 eV where the host is grown poorest in Ge, the site of Ge2 to that of Cu by 1.70 eV where it is poorest in Cu, and the site of Ge2 to that of Cu by 1.82 eV where it is poorest in Zr. At saturation the heat on Ge2 is 0.02 eV, with chemical potentials, counted from the elements at 0 K, of −1.08 eV for P and 0.00 eV for Ge, in equilibrium with elemental Cu, elemental Ge and solid ZrP from the Materials Project. With little or no cost even then, it may dissolve far beyond the dilute limit, or form a compound that isn't listed.", "With the P on Ge2, relaxing moves the nearest atoms: 4 Cu by 0.04 Å inwards; 4 Zr by 0.06 Å inwards. The P ends 0.07 Å off the site, and as nearest neighbours has 4 Cu at 2.38 Å and 4 Zr at 2.77 Å. By the cell's stress and the host's bulk modulus, each atom of P would shrink the crystal by 3.6 Å³, or 22% of a mean atom's volume. This state has no moments, and no run started with one on the solute.", "On Ge1 the P would change the volume by −2.7 Å³, and has 4 Ge at 2.68 Å and 4 Zr at 2.84 Å. On Cu it would change the volume by −0.8 Å³, and has 4 Cu at 2.60 Å, 4 Ge at 2.64 Å and 4 Zr at 3.06 Å. On Zr it would change the volume by +5.2 Å³, ends 1.04 Å off the site, and has 3 Ge at 2.35 to 2.40 Å and 1 Zr at 2.80 Å.", "No site between the atoms was calculated. Each cell was relaxed again after the P had been pushed 0.3 Å off its place, so that no symmetry could hold it. That lowered the cell's energy by 0.23 eV for the lone P on Zr, and the results above are for that form. A lower form may still have been missed. Zero-point motion and the entropy of vibrations are left out."]}, "run_times": {"this_property": ["Choice of a supercell: 4 s on 16 vCPUs (AMD EPYC).", "r²SCAN single point, 3 runs (8 atoms, 1,024 k-points): 16 to 18 s each on 4 vCPUs (AMD EPYC), summing to 52 s.", "r²SCAN single point, 10 runs (64 atoms): from 43 s (16 k-points, spin-polarised) to 4.2 min (128 k-points) on 16 vCPUs (AMD EPYC), summing to 16 min.", "r²SCAN relaxation in a fixed cell, 13 runs (64 atoms, 16 k-points): from 26 s (4 steps) to 2.4 min (9 steps) on 16 vCPUs (AMD EPYC), summing to 12 min.", "Together these used 7.6 vCPU-hours.", "Its runs, timed or not, include those on the perfect crystal, but not any shared ones behind its elements' energies and its competing phases."]}}